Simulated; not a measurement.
{"formula": "GeO2", "space_group": "P3_121", "property": "a dopant's or impurity's charge states, levels and formation energy", "of": {"defect": "interstitial Pt"}, "series": ["Guests between the atoms in GeO2 (P3_121)", "Pt between the atoms in different crystals"], "results": {"r²SCAN": {"method": {"name": "r²SCAN supercell at one k-point, searched from several starting structures in PBEsol, corrected for its size, and set against HSE06's band edges, with the energies of the states that are stable or nearly so from a larger supercell of 162 atoms", "program": "VASP 6.6.1 for the supercells and the alignment of the band edges, and our DFT code for the host's permittivities, gap in HSE06 and competing phases, with our own scripts for the search, the relaxations and the size correction", "known_error": "As it's run here, against 10 measured levels of interstitials (all in Si or Ge), this method was 0.08 eV off on average, or 7% of the gap (18% at worst), where guessing mid-gap is 27% off. Any that it didn't find in the gap (2) count as at its edge. That passed our mark. As it's run here, against 33 measured levels of 4d and 5d metals on a site (21 in Si or Ge), this method was 0.18 eV off on average, or 14% of the gap (35% at worst), and mostly too high, where guessing mid-gap is 26% off. Any that it didn't find in the gap (5) count as at its edge. That passed our mark. The tests of the method as it's run here weren't blind: the calculation, and our rules for which values count, were refined after results on those cases had been seen, though nothing was fitted to them. Formation energies were checked only for 8 interstitial 3d metals in Si, and were 0.43 eV (16%) from measured ones on average, and mostly too low.", "formation_energies": "They are VASP's, all lowered by 0.03 eV, which is our DFT code's difference from it on single points at a charge of +2, each with its own elements. That is because VASP's PAW files here are lighter. At a charge of 0 the shifted energy still lies about 0.11 eV below our DFT code's."}, "values": {"host_band_gap_in_HSE06_eV": 5.49, "stable_charges": [3, 2, 1, 0], "further_charges_may_be_stable": true, "transition_levels": [{"charges": "+3/+2", "above_valence_band_eV": 1.06, "below_conduction_band_eV": 4.42}, {"charges": "+2/+1", "above_valence_band_eV": 2.87, "below_conduction_band_eV": 2.62}, {"charges": "+1/0", "above_valence_band_eV": 2.92, "below_conduction_band_eV": 2.57}], "formation_energy_with_fermi_level_at_valence_band_top_eV": {"+3": -3.37, "+2": -2.31, "+1": 0.56, "0": 3.48}, "formation_energy_with_fermi_level_in_mid_gap_eV": 3.18, "growth_for_these_energies": {"favours_the_defect": "most", "chemical_potentials_from_elements_at_0_K_eV": {"Pt": 0.0}, "in_equilibrium_with": ["elemental Pt"]}, "unpaired_electrons": {"+3": 1, "+2": 0, "+1": 1, "0": 0}, "capture_of_a_carrier": {"charge_before": 1, "captures": "hole", "zero_phonon_line_eV": 2.87, "relaxation_energy_eV": 1.89, "mean_phonon_energy_meV": 35, "huang_rhys_factor": 53.6, "classical_barrier_to_nonradiative_capture_eV": 0.13, "emission_peak_if_radiative_eV": 0.98, "emission_width_at_300_K_eV": 0.79}}, "bader_charges": {"method": "Bader's partition of r²SCAN's density in our DFT code, on VASP's structures and spins, in units of e. They are usually much smaller than formal charges.", "by_the_cell's_charge": {"+3": {"guest": 1.35, "nearest_neighbours": [{"element": "O", "count": 4, "mean_charge": -1.13, "in_the_perfect_crystal": -1.27}]}, "+2": {"guest": 0.91, "nearest_neighbours": [{"element": "O", "count": 4, "mean_charge": -1.16, "in_the_perfect_crystal": -1.27}]}, "+1": {"guest": 0.54, "nearest_neighbours": [{"element": "Ge", "count": 1, "mean_charge": 2.38, "in_the_perfect_crystal": 2.53}, {"element": "O", "count": 2, "mean_charge": -1.18, "in_the_perfect_crystal": -1.27}]}, "0": {"guest": 0.07, "nearest_neighbours": [{"element": "Ge", "count": 1, "mean_charge": 2.33, "in_the_perfect_crystal": 2.53}, {"element": "O", "count": 2, "mean_charge": -1.16, "in_the_perfect_crystal": -1.27}]}}}, "second_code": {"method": "Our DFT code repeated the stable states in r²SCAN as single points on VASP's structures and spins, with its own PAW files and its own energies of the elements. It then searched each for a lower electronic state, with the spin free and the atoms held. The structures, the band edges, any change in a larger supercell and any hydrogen-like estimate are taken from the first calculation, so those aren't checked.", "levels_above_valence_band": {"(+3/+2)": {"VASP_eV": 1.06, "dft_eV": 0.99, "difference_as_percent_of_the_gap": -1.3}, "(+2/+1)": {"VASP_eV": 2.87, "dft_eV": 2.93, "difference_as_percent_of_the_gap": 1.2}, "(+1/0)": {"VASP_eV": 2.92, "dft_eV": 2.96, "difference_as_percent_of_the_gap": 0.8}}, "formation_energy_from_the_elements_in_mid_gap": {"VASP_eV": 3.21, "dft_eV": 3.18, "difference_as_percent": -1.0}, "search_by_charge": {"+3": "It found no state more than 0.05 eV lower.", "+2": "It found no state more than 0.05 eV lower.", "+1": "It found no state more than 0.05 eV lower.", "0": "It found no state more than 0.05 eV lower."}}, "g0w0": {"method": "Our DFT code ran G₀W₀ from r²SCAN, without spin–orbit coupling, on the host's own cell, with a k-mesh of 3×3×3, and on the defect's closed shells, with the supercell's 72 sites and one k-point. A closed shell's quasiparticle gives the level with the atoms held, and our own code corrects that for the cell's size, taking its charge as a point. VASP's energy of the relaxation that follows is added where an electron leaves, and subtracted where one arrives. A level that takes several electrons at once is the mean of its steps. These levels weren't converged in the cell's size or checked against measurements, and a d or f level can depend strongly on the functional from which G₀W₀ starts.", "host's_gap_eV": 6.73, "levels": {"(+3/+2)": {"r²SCAN's_level_as_percent_of_HSE06's_gap": 19, "G₀W₀'s_level_above_its_valence_band_eV": 1.27, "as_percent_of_its_gap": 19, "steps": [{"from_charge": 2, "to_charge": 3, "G₀W₀'s_level_with_the_atoms_held_eV": 0.09, "r²SCAN's_relaxation_energy_eV": 1.27, "change_in_a_larger_supercell_eV": -0.09}]}, "(+2/+1)": {"r²SCAN's_level_as_percent_of_HSE06's_gap": 52, "G₀W₀'s_level_above_its_valence_band_eV": 3.5, "as_percent_of_its_gap": 52, "steps": [{"from_charge": 2, "to_charge": 1, "G₀W₀'s_level_with_the_atoms_held_eV": 4.94, "r²SCAN's_relaxation_energy_eV": 1.46, "change_in_a_larger_supercell_eV": 0.02}]}, "(+1/0)": {"r²SCAN's_level_as_percent_of_HSE06's_gap": 53, "G₀W₀'s_level_above_its_valence_band_eV": 3.52, "as_percent_of_its_gap": 52, "steps": [{"from_charge": 0, "to_charge": 1, "G₀W₀'s_level_with_the_atoms_held_eV": 2.14, "r²SCAN's_relaxation_energy_eV": 1.37, "change_in_a_larger_supercell_eV": 0.01}]}}}}, "HSE06": {"method": {"name": "HSE06 supercell at one k-point, with the atoms relaxed from where r²SCAN left them after a search in PBEsol, and also from where the other hybrid did, and corrected for its size, with r²SCAN's changes of energy in a larger supercell of 162 atoms", "program": "Our DFT code, after the semilocal runs in VASP 6.6.1, with our own scripts for the search, the relaxations and the size correction", "known_error": "As it's run here, against 9 measured levels of interstitials (all in Si or Ge), this method was 0.13 eV off on average, or 12% of the gap (28% at worst), where guessing mid-gap is 26% off. Any that it didn't find in the gap (2) count as at its edge. That missed our pass mark, since it lacked over a fifth of the levels. It gave no value for 1 more. As it's run here, against 33 measured levels of 4d and 5d metals on a site (21 in Si or Ge), this method was 0.12 eV off on average, or 10% of the gap (32% at worst), and mostly too high, where guessing mid-gap is 26% off. Any that it didn't find in the gap (6) count as at its edge. That passed our mark. The tests of the method as it's run here weren't blind: the calculation, and our rules for which values count, were refined after results on those cases had been seen, though nothing was fitted to them."}, "values": {"host_band_gap_eV": 5.59, "stable_charges": [3, 2, 1, 0], "further_charges_may_be_stable": true, "transition_levels": [{"charges": "+3/+2", "above_valence_band_eV": 0.8, "below_conduction_band_eV": 4.79}, {"charges": "+2/+1", "above_valence_band_eV": 2.87, "below_conduction_band_eV": 2.72}, {"charges": "+1/0", "above_valence_band_eV": 3.28, "below_conduction_band_eV": 2.3}], "capture_of_a_carrier": {"charge_before": 1, "captures": "hole", "zero_phonon_line_eV": 2.87, "relaxation_energy_eV": 1.73, "mean_phonon_energy_meV": 41, "huang_rhys_factor": 41.9, "classical_barrier_to_nonradiative_capture_eV": 0.19, "emission_peak_if_radiative_eV": 1.14, "emission_width_at_300_K_eV": 0.77}}}, "DD-RSH-CAM": {"method": {"name": "DD-RSH-CAM supercell at one k-point, with the atoms relaxed from where r²SCAN left them after a search in PBEsol, and corrected for its size, with r²SCAN's changes of energy in a larger supercell of 162 atoms", "program": "Our DFT code, after the semilocal runs in VASP 6.6.1, with our own scripts for the search, the relaxations and the size correction", "known_error": "As it's run here, against 9 measured levels of interstitials (all in Si or Ge), this method was 0.23 eV off on average, or 20% of the gap (54% at worst), and mostly too high, where guessing mid-gap is 26% off. Any that it didn't find in the gap (2) count as at its edge. That missed our pass mark, since it lacked over a fifth of the levels. It gave no value for 1 more. As it's run here, against 31 measured levels of 4d and 5d metals on a site (21 in Si or Ge), this method was 0.17 eV off on average, or 13% of the gap (32% at worst), and mostly too high, where guessing mid-gap is 25% off. Any that it didn't find in the gap (6) count as at its edge. That passed our mark. It gave no value for 2 more. The tests of the method as it's run here weren't blind: the calculation, and our rules for which values count, were refined after results on those cases had been seen, though nothing was fitted to them."}, "values": {"stable_charges": null, "transition_levels": null}}}, "agreement": "The functionals r²SCAN and HSE06 agree that this defect can turn positive (a donor level), and that it is stable at a charge of +3, +2, +1 and 0. A level counts here however deep it is, and needn't dope the crystal. Further charges may be stable in each. The defect has no settled list of charges in DD-RSH-CAM. Of the levels that can be compared, (+1/0) differs most: r²SCAN and HSE06 put it 53% and 59% of the way up their gaps, and differ by 6% of the gap. Levels that aren't settled in DD-RSH-CAM are left out of this comparison, and may differ more. These results aren't independent: the hybrids start from r²SCAN's structures and spins, or from each other's, and try no other charge, and r²SCAN takes HSE06's band edges.", "formation_energy_from_the_elements_in_mid_gap": {"about": "The guest comes from its element at 0 K, and any atom that it replaces returns to its own, so no compound limits their chemical potentials. The Fermi level is in the middle of HSE06's gap, and each method has its own lowest charge there. The elements have r²SCAN's structures and magnetic orders in each method, but for weak moments and moves worth under 0.05 eV, and any change that r²SCAN found in a larger supercell is added in each. Unless it's noted otherwise, the r²SCAN and rev-vdW-DF2 values are VASP's, shifted by our DFT code's difference from it on single points in r²SCAN. The HSE06 value comes from the same code and supercells as its levels, with no dispersion forces. The rev-vdW-DF2 value comes from single points in VASP on r²SCAN's structures and spins, at each charge within 0.5 eV of the lowest in r²SCAN. HSE06's and rev-vdW-DF2's formation energies haven't been checked against measurements. HSE06's value rests on elemental Pt, and a hybrid is poorly suited to a metal with partly filled d bands.", "r²SCAN": {"program": "VASP, shifted towards our DFT code", "charge": 2, "energy_eV": 3.18}, "HSE06": {"program": "our DFT code", "charge": 2, "energy_eV": 3.15, "by_charge_with_fermi_level_at_valence_band_top_eV": {"+3": -3.23, "+2": -2.43, "+1": 0.44, "0": 3.72}}, "rev-vdW-DF2": {"program": "VASP, shifted towards our DFT code", "charge": 2, "energy_eV": 2.92}, "agreement": {"on_the_sign": "they agree", "spread_eV": 0.26, "spread_as_percent_of_the_mean_size": 8}}, "explaining_quantities": {"about": "These are for the first supercell, and the charges that came out stable, except those whose energy is only an estimate. Each functional relaxes from the last one's structure, and stops once it's predicted to gain under 8 meV more (16 in r²SCAN, after its first step), so distances may be a few hundredths of an Å off its own minimum, or still the last one's. One k-point can split bonds that should be equal, by as much as 6% for a soft centre in a narrow gap, and so a splitting of that size doesn't show a real distortion. A guest's move off its site may be false too. Orbitals are Kohn–Sham ones at the supercell's one k-point, which misses the band edges, and count from that functional's own valence-band top with no correction for the cell's charge, so they aren't transition levels. The nearest atoms needn't all be bonded.", "host_band_edges_on_r²SCAN's_structure_with_the_mean_potentials_aligned": {"r²SCAN": {"valence_band_top_eV": 0.0, "conduction_band_bottom_eV": 4.24}, "HSE06": {"valence_band_top_eV": -0.88, "conduction_band_bottom_eV": 4.61}}, "host_static_permittivity_in_r²SCAN_principal_values": [5.9, 5.9, 6.0], "r²SCAN": {"moments_and_shares": "within VASP's atomic spheres", "by_charge": {"+3": {"nearest_atoms_Å": {"O": [1.98, 1.99, 2.07, 2.14, 2.43]}, "largest_move_of_a_host_atom_Å": 1.44, "the_cell's_moment_μB": 1, "moment_on_the_guest_μB": 0.69, "highest_filled_orbital": {"eV": 0.86, "percent_on_the_guest": 42}, "lowest_empty_orbital": {"eV": 2.18, "percent_on_the_guest": 71}}, "+2": {"nearest_atoms_Å": {"O": [2.03, 2.03, 2.11, 2.11]}, "largest_move_of_a_host_atom_Å": 0.62, "the_cell's_moment_μB": 0, "highest_filled_orbital": {"eV": 1.06, "percent_on_the_guest": 79}, "lowest_empty_orbital": {"eV": 3.53, "percent_on_the_guest": 63}}, "+1": {"nearest_atoms_Å": {"O": [2.04, 2.08, 2.52], "Ge": [2.44]}, "largest_move_of_a_host_atom_Å": 0.55, "the_cell's_moment_μB": 1, "moment_on_the_guest_μB": 0.71, "highest_filled_orbital": {"eV": 1.57, "percent_on_the_guest": 61}, "lowest_empty_orbital": {"eV": 2.99, "percent_on_the_guest": 73}}, "0": {"nearest_atoms_Å": {"O": [2.03, 2.09], "Ge": [2.34, 2.55]}, "largest_move_of_a_host_atom_Å": 0.72, "the_cell's_moment_μB": 0, "highest_filled_orbital": {"eV": 1.72, "percent_on_the_guest": 76}, "lowest_empty_orbital": {"eV": 4.51, "percent_on_the_guest": 8}}}}, "HSE06": {"moments_and_shares": "Hirshfeld's and Voronoi's, in our DFT code", "by_charge": {"+3": {"nearest_atoms_Å": {"O": [1.94, 1.99, 2.07, 2.13, 2.42]}, "largest_move_of_a_host_atom_Å": 1.47, "the_cell's_moment_μB": 1, "moment_on_the_guest_μB": 0.71, "highest_filled_orbital": {"eV": 0.79, "percent_on_the_guest": 34}, "lowest_empty_orbital": {"eV": 3.43, "percent_on_the_guest": 65}}, "+2": {"nearest_atoms_Å": {"O": [2.01, 2.01, 2.1, 2.1]}, "largest_move_of_a_host_atom_Å": 0.6, "the_cell's_moment_μB": 0, "highest_filled_orbital": {"eV": 1.06, "percent_on_the_guest": 71}, "lowest_empty_orbital": {"eV": 5.12, "percent_on_the_guest": 51}}, "+1": {"nearest_atoms_Å": {"O": [2.04, 2.04, 2.7, 2.77]}, "largest_move_of_a_host_atom_Å": 0.28, "the_cell's_moment_μB": 1, "moment_on_the_guest_μB": 0.76, "highest_filled_orbital": {"eV": 2.35, "percent_on_the_guest": 64}, "lowest_empty_orbital": {"eV": 4.74, "percent_on_the_guest": 60}}, "0": {"nearest_atoms_Å": {"O": [2.01, 2.07], "Ge": [2.37, 2.57]}, "largest_move_of_a_host_atom_Å": 0.66, "the_cell's_moment_μB": 0, "highest_filled_orbital": {"eV": 2.28, "percent_on_the_guest": 63}, "lowest_empty_orbital": {"eV": 6.1, "percent_on_the_guest": 4}}}}}, "structure": {"host": {"relaxed_in": "r²SCAN", "relaxed_by": "our DFT code", "cell": {"a": 4.988, "c": 5.674}, "sites": [["Ge", "3a", 0.4511, 0, "1/3"], ["O", "6c", 0.093, 0.6968, 0.4232]], "starting_structure": "a measured one from the Crystallography Open Database"}, "defect_in_r²SCAN": {"supercell_vectors_Å": [[-4.988, -8.639, 0.0], [-9.975, 0.0, 0.0], [0.0, 0.0, -11.349]], "the_16_nearest_atoms_from_the_guest_by_charge_Å": {"+3": [["O", 0.0, -0.87, 1.78], ["O", 0.25, 1.61, 1.14], ["O", -0.54, -1.79, -0.89], ["O", -0.5, 1.09, -1.77], ["O", -2.42, -0.09, -0.2], ["O", 2.5, 0.01, -0.03], ["Ge", 0.35, 0.57, 2.75], ["Ge", -2.27, -1.85, -0.36], ["Ge", -2.3, 1.19, -1.5], ["Ge", 1.2, 3.06, 0.62], ["Ge", 2.88, 1.19, -1.34], ["Ge", 0.4, 0.72, -3.34], ["O", 2.04, 0.54, -2.75], ["Ge", 0.4, -3.3, -1.37], ["O", 2.24, 2.73, -0.77], ["O", 2.04, 0.56, 3.13]], "+2": [["O", -0.17, 1.94, -0.56], ["O", -0.18, -1.94, 0.56], ["O", 0.28, -1.0, -1.84], ["O", 0.27, 1.0, 1.84], ["Ge", 0.71, -2.56, -0.93], ["Ge", 0.71, 2.56, 0.93], ["O", -2.55, -0.45, 1.48], ["O", -2.56, 0.46, -1.47], ["Ge", -1.98, -2.04, 1.0], ["Ge", -1.98, 2.05, -1.0], ["O", 2.58, -0.43, 1.51], ["O", 2.58, 0.44, -1.51], ["Ge", 1.42, 0.12, -2.8], ["Ge", 1.42, -0.12, 2.8], ["O", 0.32, -1.4, 3.28], ["O", 0.32, 1.4, -3.28]], "+1": [["O", 0.15, -1.99, 0.42], ["O", -0.22, 2.01, -0.48], ["Ge", -1.72, -1.53, 0.81], ["O", 0.52, 1.4, 2.03], ["O", 0.5, -1.13, -2.25], ["Ge", 0.94, -2.47, -1.13], ["O", 2.45, 0.6, -1.49], ["O", -2.67, -0.1, 1.31], ["Ge", 0.76, 2.74, 0.88], ["O", -2.45, 0.65, -1.57], ["O", 2.68, -0.22, 1.32], ["Ge", -1.94, 2.24, -1.04], ["Ge", 1.65, 0.18, 2.71], ["Ge", 1.53, 0.18, -2.94], ["O", -2.48, -2.33, -0.58], ["O", 0.56, -1.08, 3.24]], "0": [["O", 0.13, -1.96, 0.5], ["O", -0.26, 2.02, -0.46], ["Ge", -1.73, -1.37, 0.78], ["Ge", 0.83, -2.09, -1.2], ["O", 2.34, 0.78, -1.56], ["O", 2.68, 0.03, 1.27], ["O", 0.61, 1.84, 2.26], ["O", -2.73, 0.05, 1.25], ["O", 0.65, -1.17, -2.75], ["O", -2.49, 0.77, -1.63], ["Ge", 0.69, 2.88, 0.84], ["Ge", 1.6, 0.41, 2.62], ["Ge", -1.94, 2.34, -1.08], ["O", 0.52, -0.87, 3.16], ["O", -2.52, -2.2, -0.6], ["Ge", 1.52, 0.32, -3.08]]}}}, "notes": {"on all the methods": ["Charges from +6 to 0 were calculated, in a supercell of 72 atoms whose images lie 10.0 Å apart. There, at one mean-value k-point, away from Γ, VASP relaxed 191 defect structures with PBEsol, and then, with r²SCAN, the best at each charge that the defect held. A relaxation stops, often at its first step in the second functional, once it is predicted to gain under 4 meV more in the first or 8 meV in the second (16 after its first step), and that gain is counted. One that runs out of steps may have up to 50 meV left. The size correction (after Kumagai and Oba) uses a static permittivity of 5.9 to 6.0 by axis. Of the structures in PBEsol, 120 began from random places, at charges of +4, +3, +2, +1 and 0, and 14 of these came to no usable end. An earlier best structure at each such charge was also relaxed further in PBEsol, towards a tolerance of 0.2 meV. Where PBEsol left other forms near the best there, the lowest few were relaxed in r²SCAN too. Last, 14 in PBEsol began from the best structure of a nearby charge. That stage, with its finds carried to nearby charges, lowered the first supercell's own state by 0.34 eV at +3, 0.65 eV at +2, 0.33 eV at +1 and 0.52 eV at 0. Since the first supercell's size can decide between close structures, four more of them, at charges of +4, +1 and 0, were relaxed in r²SCAN in a larger one too. No clearly lower state came of that.", "Only its likeliest places and some random ones were calculated, so a lower one may have been missed.", "A guest that takes a host atom's site, and leaves that atom between the others, can count as this defect too, but the search often misses such forms. The values aren't compared with those of the two as separate defects, which may cost less.", "Every value leaves out spin–orbit coupling, which in r²SCAN hardly changes the host's gap. It is strong in the 5d shell of Pt, so any level or spin that involves that shell is less sure.", "The host was relaxed with its symmetry kept. On a coarser k-mesh that both codes took, VASP's gap with the supercell's PAW files differs from our DFT code's in HSE06 by −0.032 eV (−0.6%), and in DD-RSH-CAM by −0.039 eV (−0.5%).", "DD-RSH-CAM's share of exact exchange comes from the electronic permittivity in r²SCAN, and wasn't made self-consistent. Fitted to the screening in the random-phase approximation on r²SCAN's bands, its inverse range is 1.37 Å⁻¹.", "The search can still miss a lower structure. In 91 settled defects of a random sample, twelve further random starting structures at each charge that they held lowered the least energy at some Fermi level by over 0.1 eV in 11, in r²SCAN's first supercell. The median of those falls was 0.4 eV (17% of the gap), and the largest 1.9 eV. Counting unstable charges too, 27 of 424 states fell by over 0.1 eV. This record's search had one more round than was tested there, and how often that still misses a structure wasn't measured.", "At a charge of +3 and +1, the search's last stage replaced its earlier state, for a gain of under 0.5 eV. That earlier state could still be the lower in a larger supercell or a hybrid.", "To scale any error here, 0.1 eV is 1.8% of this crystal's gap in HSE06. The tests and other runs of ours that the methods' notes cite mostly used earlier builds of the programs."], "on r²SCAN": ["Aligned by the mean electrostatic potential, HSE06's valence-band top lies 0.88 eV below r²SCAN's, and its conduction-band bottom 0.37 eV above r²SCAN's, whose gap is 4.24 eV with the supercell's settings. Unless it is said below, a deep level stays put while those edges move, so its depth changes by that edge's shift.", "With r²SCAN, VASP also relaxed the states that are stable or nearly so in a larger supercell, of 162 atoms whose images lie 14.3 Å apart, and corrected them likewise. That changed their energies by +0.38 eV at +4, +0.08 eV at +3, −0.01 eV at +2, +0.01 eV at +1 and +0.02 eV at 0. The results include those changes, while the structures and the relaxation that follows a capture are the first cell's. Any other charge takes the change of the nearest one that was repeated. Counting from the valence-band top, the first cell alone gave (+3/+2) at 1.16 eV; (+2/+1) at 2.85 eV; (+1/0) at 2.91 eV.", "At a charge of +3, with one unpaired electron and 71% of the atoms' spin on one Pt, it has 4 O at 1.98 to 2.14 Å, and one Ge atom has moved 1.4 Å away from it. At a charge of +2, it has 4 O at 2.03 to 2.11 Å. At a charge of +1, with one unpaired electron and 74% of the atoms' spin on one Pt, it has 2 O at 2.04 to 2.08 Å and 1 Ge at 2.44 Å. At a charge of 0, it has 2 O at 2.03 to 2.09 Å and 1 Ge at 2.34 Å, and one O atom has moved 0.7 Å away from it.", "At a charge of +1 the defect can capture a hole from the valence-band top, which frees 2.87 eV. The atoms then move, by 8.3 amu^½ Å in mass-weighted distance, and give 1.89 eV to phonons, so the emission peaks at 0.98 eV. Of that relaxation, 0.29 eV is the correction for the cell's size, mostly for the ions' polarisation beyond it. The motion and its forces are only those within the cell. By the forces that set off that motion, the phonons' mean energy is 35 meV, and so the Huang–Rhys factor is 54. That makes the band 0.61 eV wide at half its height in the cold, and 0.79 eV at 300 K. The two states' parabolas cross 0.13 eV up, which is the classical barrier to capture without light. Any error in HSE06's gap passes into these energies. Stiff modes rule the phonons' mean energy, so the Huang–Rhys factor is a lower bound. This isn't the light of a transition within Pt's own d or f shells, which wasn't calculated. The hole is taken from its band's edge, though by this method it first traps itself in this crystal, by 0.81 eV, which would lower the zero-phonon line by as much. In our tests of an earlier version of this method in GaN, emission peaks were 0.15 to 0.9 eV too low, or 4 to 26% of its gap.", "Where Pt has a partly filled d or f shell, its levels are less sure, since r²SCAN misplaces such a shell. At a charge of +4 the search's last stage found a form 0.4 eV lower in PBEsol. It isn't counted, since it moved atoms too far out for this cell, may have distorted the crystal as a whole, or didn't settle in r²SCAN, so such a state isn't ruled out, and the energy and levels at that charge may be off by as much. No run was made at a negative charge, since the search stops where PBEsol shows no level of the defect's own for more electrons, so such a state isn't ruled out.", "These numbers aren't settled, and are only for information. With the Fermi level at the valence-band top, the formation energy came out at −1.14 eV at a charge of +6 and −3.02 eV at +4.", "With the Fermi level at the valence-band top, the formation energy is −2.18 eV at a charge of +5. By these runs that charge is never stable, and in a larger cell the defect may not keep it.", "With the Fermi level less than 1.15 eV above the valence-band top its energy is below zero, so it would form until it had pushed the Fermi level back.", "The size correction reaches 3.2 eV in the first supercell, so the energy at a charge of +3 and +2 is less sure. The charge +1 is stable by only 0.03 eV, which is within this method's error, so it may not be stable at all. HSE06 often makes so wide a gap too narrow, by a few tenths of an eV or, in the widest, by over 2 eV, so levels may lie further from one edge or both than is given, and one just inside the true gap may be missed. The edges' error also passes into the formation energies of charged states, and of those with a shallow or localised carrier.", "The chemical potentials rest on energies at 0 K in r²SCAN, by our DFT code, of the elements, the host and any competing phases, each relaxed within its symmetry and searched for lower magnetic states in small cells. Those phases were picked from lists of known and predicted crystals by earlier calculations and learned potentials' estimates, so one may have been missed. Unmeasured cells that seem to be only the host with a little of the guest weren't counted.", "Only the nearest neighbours are listed, so longer bonds may be left out."], "on HSE06": ["Our DFT code then relaxed the perfect cell and eleven of the defect's structures in HSE06, on the same lattice. The perfect cell's atoms moved by up to 0.06 Å, which gained 0.86 eV, and the defect's structures were given the same moves beforehand. The valence-band top and the gap of 5.58 eV are HSE06's by our DFT code for the crystal's own cell, whose atoms were relaxed likewise, but on a k-mesh and with its symmetry kept. That widened the gap by 0.10 eV.", "At each structure's end our DFT code searched for a lower electronic state, with the net spin free. The atoms were held in that search, so it can miss a state that is lower only once they have moved. At a charge of +6 the state that counts is that search's, with opposed moments and no net spin, and lies 0.62 eV below the state with no net spin from which the search began, which is part of its gain on relaxing.", "At a charge of +5 the defect was also relaxed from the structure and spin that it has in DD-RSH-CAM, which gave the state that counts, whose gain on relaxing is from there. At a charge of +4 the defect was also relaxed from the structure and spin that it has in DD-RSH-CAM, which gave no clearly lower state that it holds tightly. At a charge of 0 the defect was also relaxed from the structure and spin that it has in DD-RSH-CAM, which gave no clearly lower state that it holds tightly.", "With r²SCAN, VASP also relaxed the states that are stable or nearly so in a larger supercell, of 162 atoms whose images lie 14.3 Å apart, and corrected them likewise. That changed their energies by +0.38 eV at +4, +0.08 eV at +3, −0.01 eV at +2, +0.01 eV at +1 and +0.02 eV at 0. HSE06 wasn't run in that cell, and its energies at those charges are given the same changes. Any other charge takes the change of the nearest one that was repeated.", "As the Fermi level rises through the gap, the defect's charge goes from +3 to +2, then +1, then 0. (+3/+2) lies 0.80 eV above the valence-band top and 4.79 eV below the conduction-band bottom. (+2/+1) lies 2.87 eV above the valence-band top and 2.72 eV below the conduction-band bottom. (+1/0) lies 3.28 eV above the valence-band top and 2.30 eV below the conduction-band bottom. No negative state was found to be stable in the gap.", "Counting from the valence-band top, the study from r²SCAN's energies, in HSE06's gap of 5.49 eV on r²SCAN's structure, has (+3/+2) at 1.06 eV; (+2/+1) at 2.87 eV; (+1/0) at 2.92 eV.", "At a charge of +3, with one unpaired electron and 71% of the atoms' spin on one Pt, it has 4 O at 1.94 to 2.13 Å, and one Ge atom has moved 1.5 Å away from it. At a charge of +2, it has 4 O at 2.01 to 2.10 Å. At a charge of +1, with one unpaired electron and 76% of the atoms' spin on one Pt, it has 2 O at 2.04 Å. At a charge of 0, it has 2 O at 2.01 to 2.07 Å and 1 Ge at 2.37 Å.", "The defect's own relaxation in HSE06 gained 1.31 eV at +6, 0.84 eV at +5, 0.32 eV at +4, 0.17 eV at +3, 0.06 eV at +2, 0.30 eV at +1 and 0.08 eV at 0.", "At a charge of +1 the defect can capture a hole from the valence-band top, which frees 2.87 eV. The atoms then move, by 6.4 amu^½ Å in mass-weighted distance, and give 1.73 eV to phonons, so the emission peaks at 1.14 eV. Of that relaxation, 0.35 eV is the correction for the cell's size, mostly for the ions' polarisation beyond it. The motion and its forces are only those within the cell. By the forces that set off that motion, the phonons' mean energy is 41 meV, and so the Huang–Rhys factor is 42. That makes the band 0.63 eV wide at half its height in the cold, and 0.77 eV at 300 K. The two states' parabolas cross 0.19 eV up, which is the classical barrier to capture without light. Any error in HSE06's gap passes into these energies. Stiff modes rule the phonons' mean energy, so the Huang–Rhys factor is a lower bound. This isn't the light of a transition within Pt's own d or f shells, which wasn't calculated. This hybrid's light, as it's calculated here, wasn't checked against measurement.", "Where Pt has a partly filled d or f shell, its levels are less sure, since its starting structures and spins come from semilocal functionals, and a hybrid too can misplace such a shell. At a charge of +4 the search's last stage found a form 0.4 eV lower in PBEsol. It isn't counted, since it moved atoms too far out for this cell, may have distorted the crystal as a whole, or didn't settle in r²SCAN, so such a state isn't ruled out, and the energy and levels at that charge may be off by as much. No run was made at a negative charge, since the search stops where PBEsol shows no level of the defect's own for more electrons, so such a state isn't ruled out.", "HSE06 often makes so wide a gap too narrow, by a few tenths of an eV or, in the widest, by over 2 eV, so levels may lie further from one edge or both than is given, and one just inside the true gap may be missed.", "Only the nearest neighbours are listed, so longer bonds may be left out."], "on DD-RSH-CAM": ["Our DFT code then relaxed the perfect cell and eight of the defect's structures in DD-RSH-CAM, on the same lattice. The perfect cell's atoms moved by up to 0.12 Å, which gained 3.44 eV, and the defect's structures were given the same moves beforehand. The valence-band top and the gap of 8.38 eV are DD-RSH-CAM's by our DFT code for the crystal's own cell, whose atoms were relaxed likewise, but on a k-mesh and with its symmetry kept. That widened the gap by 0.43 eV. DD-RSH-CAM's share of exact exchange falls from 100% at short range to 34% at long range, which is the inverse of the crystal's electronic permittivity, and is half way between at 0.3 Å.", "At each structure's end our DFT code searched for a lower electronic state, with the net spin free. The atoms were held in that search, so it can miss a state that is lower only once they have moved. For the states that count it found none more than 0.03 eV lower.", "With r²SCAN, VASP also relaxed the states that are stable or nearly so in a larger supercell, of 162 atoms whose images lie 14.3 Å apart, and corrected them likewise. That changed their energies by +0.38 eV at +4, +0.08 eV at +3, −0.01 eV at +2, +0.01 eV at +1 and +0.02 eV at 0. DD-RSH-CAM wasn't run in that cell, and its energies at those charges are given the same changes. Any other charge takes the change of the nearest one that was repeated.", "Its levels in DD-RSH-CAM aren't settled, since not every run finished soundly.", "Counting from the valence-band top, the study from r²SCAN's energies, in HSE06's gap of 5.5 eV, has (+3/+2) at 1.06 eV; (+2/+1) at 2.87 eV; (+1/0) at 2.92 eV. That puts (+3/+2) 4.42 eV, (+2/+1) 2.62 eV and (+1/0) 2.57 eV below HSE06's conduction-band bottom.", "These further numbers aren't settled. A state at a charge of +6 isn't counted, since our DFT code's search led to an electronic state 1.88 eV lower, for which there is no sound result. If it is counted, then by DD-RSH-CAM's own states, at +6, +5, +4, +3, +2, +1 and 0, (+4/+3) lies 0.60 eV above the valence-band top, (+3/+2) lies 2.16 eV above the valence-band top, (+2/+1) lies 4.17 eV below the conduction-band bottom, (+1/0) lies 2.96 eV below the conduction-band bottom and the uncounted state at a charge of +6 misses being stable by 2.03 eV."]}, "run_times": ["HSE06 single point, with a search for lower states, in our DFT code, 2 runs (72 to 73 atoms): 205 to 408 s each on 8 vCPUs (AMD EPYC, Intel Xeon).", "HSE06 relaxation, with a search for lower states, in our DFT code, 14 runs (72 to 73 atoms): 194 to 5,734 s each on 8 vCPUs (AMD EPYC, Intel Xeon).", "HSE06 band edges of the host in our DFT code (9 atoms): 13 s on 16 vCPUs (AMD EPYC).", "HSE06 relaxation of the host's own cell in our DFT code (9 atoms): 27 s on 8 vCPUs (AMD EPYC).", "HSE06 band edges of the host in our DFT code (9 atoms): 71 s on 8 vCPUs (Intel Xeon).", "DD-RSH-CAM single point, with a search for lower states, in our DFT code (72 atoms): 363 s on 8 vCPUs (AMD EPYC).", "DD-RSH-CAM relaxation, with a search for lower states, in our DFT code, 10 runs (72 to 73 atoms): 320 to 6,894 s each on 8 vCPUs (AMD EPYC, Intel Xeon).", "DD-RSH-CAM band edges of the host in our DFT code (9 atoms): 24 s on 16 vCPUs (AMD EPYC).", "DD-RSH-CAM relaxation of the host's own cell in our DFT code (9 atoms): 123 s on 8 vCPUs (Intel Xeon).", "DD-RSH-CAM band edges of the host in our DFT code (9 atoms): 52 s on 8 vCPUs (Intel Xeon).", "HSE06 single point of a reference in our DFT code (1 atoms): 17 s on 8 vCPUs (AMD EPYC).", "r²SCAN single point, with a search for lower states, in our DFT code, 5 runs (72 to 73 atoms): 70 to 144 s each on 8 vCPUs (AMD EPYC, Intel Xeon).", "r²SCAN single point of a reference in our DFT code (1 atoms): 3 s on 8 vCPUs (AMD EPYC).", "G₀W₀ of the host in our DFT code (9 atoms): 23 s on 16 vCPUs (Intel Xeon).", "G₀W₀ of a doped supercell in our DFT code, 2 runs (73 atoms): 73 to 174 s each on 16 vCPUs (AMD EPYC)."]}